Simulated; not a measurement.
{"material": "amorphous SiO₂/largely crystalline HfO₂ with an oxide layer of 75% Ra and 25% Ta", "family": "dipole layers between amorphous silica and largely crystalline hafnia", "design": {"dopant": "Ra", "codopant": "Ta", "share": 25}, "added_cations_1e14_per_cm2": {"Ra": 5.44, "Ta": 1.81}, "method": "Learned potentials made this structure. NEP89 quenched the two films, and PET-MAD relaxed them, and then, with every mass set to 25 u, melted the middle of the stack at 5000 K, held it at 3200 K for 4.5 ps, cooled it to 1400 K in 9 ps and then to 100 K, and relaxed it. r²SCAN at 500 eV (PAW, Γ point, dipole correction) then relaxed it for up to 12 steps, towards 0.12 eV/Å. Atoms tagged 0 stayed where the potentials put them, and those tagged 2 moved as one body. The undoped stacks' and crystalline oxides' values were calculated beforehand in the DFT code, with the same PAW files. A threshold shift is the vacuum step of a blank, which is the same stack with a layer of HfO₂, less this stack's.", "check_against_measurements": "This method missed its check: for six elements, differences between mean shifts were 0.32 V off, where 0.25 was allowed and predicting no change gives 0.44. That supports a large change's direction, and not its size. The other quantities are unchecked. No measured shift was compared for Ra.", "limits": "There is no silicon channel, gate metal or fixed charge, and the layer was put at the interface by hand. The potentials have no explicit long-range electrostatics. PET-MAD's energies favour large dipoles more than r²SCAN's do, so it probably exaggerates differences between layers. The slab's free faces can set its gap. The melt's height is fixed by an assumed volume for each oxide, which the added thickness mostly repeats.", "note": "This is one small glass. Its step scatters from glass to glass by 0.6 to 1.2 V, depending on the layer, so only the mean of many is a prediction. A state's shares are as the DFT code divides it among the atoms, and another division would give other shares.", "zero_of_the_shifts": "The blank only adds HfO₂ to HfO₂, which should shift nothing, yet its vacuum step lies 0.26 ± 0.05 V from that of the stack with no layer, for an unknown cause. So the zero of these shifts is unsure by about that much, and those from the blank were mostly more negative than the measured ones.", "threshold_shift_of_all_cells_V": {"mean": -0.951, "standard_error": 0.089, "cells": 128, "mean_from_the_stack_with_no_layer": -0.686}, "r2SCAN": {"vacuum_step_hafnia_less_silica_eV": 0.861, "slab_gap_eV": 2.835, "highest_filled_state_shares": {"O": 0.95, "Si": 0.0, "Hf": 0.05, "Ra": 0.0, "Ta": 0.0}, "lowest_empty_state_shares": {"O": 0.66, "Si": 0.08, "Hf": 0.03, "Ra": 0.19, "Ta": 0.04}, "threshold_shift_V": -2.213, "largest_force_left_eV_per_angstrom": 0.422, "dopants": {"Ra": {"effective_coordination_number": 5.33, "oxygen_bond_angstrom": 2.708, "share_of_its_oxygens_on_Si": 0.04, "share_of_its_oxygens_on_Hf": 0.88}, "Ta": {"effective_coordination_number": 4.26, "oxygen_bond_angstrom": 1.885, "share_of_its_oxygens_on_Si": 0.11, "share_of_its_oxygens_on_Hf": 0.67}}, "Si_O_Si_bridges": 46, "oxygens_on_one_Si": 4, "O_O_bonds": 0}, "structure_from_the_learned_potentials": {"cell_angstrom": [10.5, 10.5, 30.0], "elements": "O O O O Si O O Si O Si O Si O O O O O Si Si O O Si Si Si O Si O O O Si O O O Si Si O O O Si O Si O O Si O Si O O Si O O O O O Si O O O O O O Si O Si Si O O O Si O O Si O O Hf O O O O O Hf O Hf Hf O O O Hf Hf O Hf Hf O O Hf Hf O O O O O O O O O Hf O O Hf Hf O O O O O O O Hf O O O Hf Hf Hf O Hf Hf O O O Hf O O O Hf O O O Hf O Hf O Hf O Ra O O O O O O O Ta O O Ra Ra Ra Ra Ta Ra O O", "tags": "1110101011001110101010100111111101010000011100000000000110011100111100011122121222121121222221111111221212212122121121211121112222122112211121221111111111111111111", "positions_angstrom": [[2.5, 6.124, 11.648], [7.485, 8.157, 9.749], [9.792, 2.152, 12.186], [5.884, 2.443, 5.593], [0.591, 1.435, 11.531], [0.564, 1.267, 5.508], [7.07, 2.371, 12.034], [8.22, 1.629, 8.393], [9.027, 6.144, 9.424], [2.314, 5.362, 10.208], [4.979, 0.571, 7.358], [3.121, 4.092, 7.776], [6.358, 8.347, 12.303], [0.392, 8.607, 10.044], [1.255, 6.078, 14.114], [8.508, 2.124, 5.353], [10.302, 5.926, 11.851], [9.2, 8.319, 5.97], [1.459, 7.861, 9.061], [8.0, 7.351, 5.364], [5.714, 0.855, 10.154], [5.835, 0.018, 8.611], [6.582, 7.533, 10.959], [1.862, 1.843, 8.87], [3.276, 1.653, 5.724], [4.387, 7.796, 9.141], [8.472, 1.787, 9.95], [3.457, 4.955, 9.143], [1.963, 3.901, 10.831], [1.185, 6.454, 12.522], [8.699, 4.125, 10.949], [1.266, 6.24, 9.334], [7.012, 6.582, 7.641], [8.962, 5.675, 10.953], [3.934, 6.487, 6.263], [2.924, 8.195, 9.706], [9.583, 1.3, 7.59], [5.411, 6.386, 5.568], [4.66, 1.943, 6.543], [0.157, 7.94, 5.321], [6.974, 6.236, 6.04], [0.542, 10.412, 11.983], [3.157, 1.802, 9.819], [8.486, 2.607, 11.311], [1.915, 0.639, 7.778], [9.534, 1.0, 5.986], [1.792, 3.168, 7.908], [2.84, 7.321, 5.403], [8.152, 7.243, 8.601], [7.395, 0.229, 8.205], [2.162, 9.77, 5.517], [4.149, 7.168, 7.704], [7.429, 4.682, 5.722], [3.195, 5.057, 6.488], [1.643, 8.293, 5.9], [5.277, 1.023, 13.056], [5.224, 6.947, 10.265], [9.048, 9.944, 5.719], [7.467, 2.858, 7.635], [2.012, 8.982, 15.354], [4.537, 2.917, 11.59], [5.641, 1.631, 11.601], [4.41, 3.12, 7.632], [1.981, 0.748, 6.133], [3.012, 2.696, 11.164], [0.637, 1.653, 9.933], [5.269, 9.097, 8.923], [2.022, 1.908, 12.229], [7.337, 3.072, 6.027], [9.196, 7.953, 7.573], [1.437, 8.235, 7.497], [0.077, 8.924, 11.609], [7.181, 1.351, 15.653], [2.083, 8.612, 18.872], [2.214, 0.477, 24.251], [0.461, 6.875, 24.675], [2.353, 0.68, 18.825], [2.217, 9.723, 22.667], [5.235, 0.45, 18.741], [5.714, 9.731, 22.664], [9.213, 0.478, 24.249], [5.714, 7.204, 22.864], [9.256, 10.02, 20.457], [5.714, 0.48, 24.248], [5.21, 3.411, 18.842], [9.214, 8.546, 18.919], [5.714, 1.954, 22.858], [5.793, 2.224, 14.709], [7.465, 8.317, 23.147], [7.464, 4.435, 24.62], [5.713, 5.73, 24.252], [0.465, 3.063, 23.149], [3.965, 4.434, 24.624], [0.456, 3.545, 20.986], [7.648, 7.254, 19.381], [0.563, 1.891, 18.957], [6.155, 8.462, 18.824], [1.542, 5.753, 19.163], [0.488, 7.05, 16.837], [4.042, 5.642, 20.167], [0.464, 4.433, 24.621], [9.214, 7.199, 22.855], [0.493, 8.426, 20.957], [7.467, 6.877, 24.674], [7.519, 8.431, 21.028], [7.465, 3.067, 23.147], [2.214, 7.196, 22.861], [9.443, 6.064, 19.466], [3.963, 8.315, 23.151], [9.078, 4.397, 20.555], [7.464, 9.685, 24.622], [0.462, 9.683, 24.618], [4.176, 2.055, 15.738], [2.214, 1.946, 22.86], [3.965, 0.552, 20.951], [3.986, 8.587, 20.993], [3.962, 6.876, 24.679], [5.567, 4.497, 20.572], [9.215, 1.949, 22.86], [8.025, 5.929, 14.352], [7.462, 0.382, 20.387], [2.336, 4.578, 20.532], [3.963, 3.066, 23.149], [7.923, 7.72, 13.475], [0.635, 2.262, 16.907], [2.286, 9.815, 20.538], [2.213, 5.726, 24.253], [5.713, 4.482, 22.666], [3.963, 1.626, 24.675], [3.965, 9.684, 24.624], [3.902, 1.816, 19.469], [7.463, 1.628, 24.673], [9.211, 9.727, 22.664], [0.53, 0.569, 20.671], [5.704, 9.757, 20.481], [9.215, 4.476, 22.663], [0.464, 1.624, 24.679], [7.17, 5.669, 20.427], [0.532, 7.43, 19.161], [6.168, 4.179, 15.362], [9.214, 5.729, 24.247], [7.446, 3.248, 20.977], [0.465, 8.312, 23.146], [2.216, 4.475, 22.668], [8.356, 9.732, 16.623], [9.621, 8.425, 14.676], [3.935, 3.205, 21.079], [9.098, 8.629, 12.054], [7.621, 6.362, 11.623], [2.332, 3.197, 19.052], [9.558, 0.583, 18.62], [9.485, 3.347, 18.878], [0.765, 7.698, 15.145], [4.8, 6.503, 16.066], [1.081, 8.073, 12.633], [7.274, 2.031, 18.328], [3.568, 4.461, 17.001], [1.878, 1.102, 15.027], [4.115, 8.816, 17.285], [6.58, 6.085, 15.725], [9.788, 4.499, 16.614], [6.826, 8.023, 15.129], [7.447, 6.143, 17.36]]}, "structure_after_r2SCAN": {"cell_angstrom": [10.5, 10.5, 30.0], "elements": "O O O O Si O O Si O Si O Si O O O O O Si Si O O Si Si Si O Si O O O Si O O O Si Si O O O Si O Si O O Si O Si O O Si O O O O O Si O O O O O O Si O Si Si O O O Si O O Si O O Hf O O O O O Hf O Hf Hf O O O Hf Hf O Hf Hf O O Hf Hf O O O O O O O O O Hf O O Hf Hf O O O O O O O Hf O O O Hf Hf Hf O Hf Hf O O O Hf O O O Hf O O O Hf O Hf O Hf O Ra O O O O O O O Ta O O Ra Ra Ra Ra Ta Ra O O", "tags": "1110101011001110101010100111111101010000011100000000000110011100111100011122121222121121222221111111221212212122121121211121112222122112211121221111111111111111111", "positions_angstrom": [[2.518, 6.101, 11.605], [7.485, 8.161, 9.734], [9.787, 2.132, 12.174], [5.884, 2.443, 5.593], [0.568, 1.373, 11.527], [0.564, 1.267, 5.508], [7.067, 2.318, 11.989], [8.22, 1.629, 8.393], [9.026, 6.109, 9.354], [2.318, 5.318, 10.198], [4.979, 0.571, 7.358], [3.121, 4.092, 7.776], [6.348, 8.263, 12.303], [0.353, 8.552, 10.032], [1.189, 5.825, 13.984], [8.508, 2.124, 5.353], [10.321, 5.889, 11.718], [9.2, 8.319, 5.97], [1.447, 7.838, 9.068], [8.0, 7.351, 5.364], [5.711, 0.849, 10.095], [5.835, 0.018, 8.611], [6.577, 7.512, 10.941], [1.862, 1.843, 8.87], [3.276, 1.653, 5.724], [4.377, 7.809, 9.141], [8.492, 1.754, 9.937], [3.474, 4.927, 9.139], [1.983, 3.853, 10.826], [1.178, 6.399, 12.468], [8.706, 4.077, 10.879], [1.302, 6.203, 9.28], [7.012, 6.582, 7.641], [8.954, 5.629, 10.885], [3.934, 6.487, 6.263], [2.912, 8.212, 9.69], [9.583, 1.3, 7.59], [5.411, 6.386, 5.568], [4.66, 1.943, 6.543], [0.157, 7.94, 5.321], [6.974, 6.236, 6.04], [0.449, 10.35, 11.956], [3.164, 1.792, 9.8], [8.486, 2.581, 11.299], [1.915, 0.639, 7.778], [9.534, 1.0, 5.986], [1.792, 3.168, 7.908], [2.84, 7.321, 5.403], [8.152, 7.243, 8.601], [7.395, 0.229, 8.205], [2.162, 9.77, 5.517], [4.149, 7.168, 7.704], [7.429, 4.682, 5.722], [3.195, 5.057, 6.488], [1.643, 8.293, 5.9], [5.362, 0.755, 12.938], [5.22, 6.946, 10.225], [9.048, 9.944, 5.719], [7.467, 2.858, 7.635], [1.799, 8.38, 15.588], [4.525, 2.802, 11.64], [5.655, 1.546, 11.585], [4.41, 3.12, 7.632], [1.981, 0.748, 6.133], [3.005, 2.625, 11.189], [0.645, 1.62, 9.927], [5.263, 9.094, 8.873], [2.003, 1.821, 12.218], [7.337, 3.072, 6.027], [9.196, 7.953, 7.573], [1.437, 8.235, 7.497], [0.026, 8.829, 11.624], [7.069, 0.609, 15.689], [2.093, 7.566, 18.857], [2.197, -0.556, 24.223], [0.445, 5.842, 24.647], [2.371, -0.328, 18.7], [2.201, 8.691, 22.639], [5.268, -0.519, 18.705], [5.698, 8.698, 22.636], [9.196, -0.555, 24.221], [5.698, 6.171, 22.836], [9.352, 9.073, 20.411], [5.697, -0.552, 24.22], [5.128, 2.4, 18.832], [9.219, 7.593, 18.893], [5.697, 0.921, 22.83], [5.919, 1.716, 14.73], [7.449, 7.285, 23.119], [7.448, 3.402, 24.592], [5.697, 4.697, 24.224], [0.449, 2.03, 23.121], [3.949, 3.402, 24.596], [0.432, 2.522, 20.983], [7.635, 6.278, 19.328], [0.594, 0.952, 18.797], [6.136, 7.492, 18.767], [1.416, 4.711, 19.154], [0.348, 6.16, 16.871], [3.973, 4.615, 20.124], [0.448, 3.4, 24.592], [9.198, 6.166, 22.826], [0.492, 7.493, 20.929], [7.451, 5.845, 24.646], [7.372, 7.284, 21.02], [7.448, 2.034, 23.118], [2.198, 6.163, 22.833], [9.431, 5.27, 19.939], [3.946, 7.283, 23.123], [9.107, 3.401, 20.521], [7.448, 8.652, 24.594], [0.446, 8.65, 24.59], [4.21, 1.706, 15.589], [2.198, 0.913, 22.832], [3.953, -0.462, 20.905], [3.981, 7.573, 20.957], [3.946, 5.843, 24.651], [5.52, 3.49, 20.517], [9.199, 0.916, 22.832], [7.997, 5.547, 14.037], [7.496, -0.691, 20.392], [2.283, 3.552, 20.537], [3.947, 2.034, 23.121], [7.859, 7.432, 13.495], [0.723, 1.468, 16.808], [2.292, 8.798, 20.495], [2.197, 4.694, 24.225], [5.697, 3.449, 22.638], [3.947, 0.593, 24.647], [3.949, 8.652, 24.596], [3.886, 0.809, 19.421], [7.446, 0.595, 24.645], [9.195, 8.694, 22.636], [0.587, -0.373, 20.598], [5.7, 8.736, 20.443], [9.198, 3.443, 22.635], [0.448, 0.592, 24.65], [7.051, 4.398, 19.588], [0.5, 6.445, 19.139], [6.668, 3.534, 15.298], [9.197, 4.696, 24.219], [7.433, 2.321, 20.995], [0.448, 7.28, 23.118], [2.2, 3.442, 22.64], [7.931, 8.819, 16.897], [9.475, 7.927, 14.812], [3.908, 2.187, 21.064], [9.075, 8.476, 12.102], [7.579, 6.277, 11.495], [2.324, 2.198, 19.057], [9.556, -0.33, 18.586], [9.571, 2.489, 18.793], [0.565, 7.111, 15.316], [4.907, 5.651, 16.044], [1.093, 8.009, 12.582], [7.302, 1.184, 18.439], [3.486, 3.817, 17.258], [2.059, 0.454, 14.915], [4.071, 8.066, 17.208], [6.688, 5.479, 15.59], [9.654, 3.566, 16.498], [6.624, 7.448, 15.039], [7.729, 5.688, 17.1]]}, "run_times": ["melt and quench of 2 cells with the learned potential PET-MAD, 64 runs (163 atoms): 2,093 to 5,482 s each on 4 vCPUs (AMD EPYC, Intel Xeon).", "r²SCAN relaxation, 128 runs (163 atoms): 359 to 2,235 s each on 16 vCPUs (AMD EPYC, Intel Xeon).", "HSE06 single point, 4 runs (163 atoms): 521 to 1,198 s each on 16 vCPUs (AMD EPYC, Intel Xeon)."]}